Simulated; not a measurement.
{"formula": "Mn3WO6", "space_group": "R-3", "property": "magnetic ordering temperature, exchange couplings and magnons", "method": {"name": "r²SCAN+U (U = 1.7 eV on Mn and 3 eV on W) fit to collinear orders' energies, with a classical Monte Carlo", "program": "The DFT code and UppASD 6.0.2", "known_error": "On oxides and fluorides with a U it was mostly too low, and came within a quarter of the measured ordering temperature for 7 of 9 in our first test but only 1 of 11 in a second, where it gave 0.1 to 2 times the measured one, and it was far too high for a ferromagnetic iodide."}, "notes": ["These values belong to the calculated collinear order, which may well not be the real one, and another order would have others.", "The couplings are from the energies of collinear orders, with the relaxed crystal held. 23 runs were made, in cells of up to 40 atoms. The k-meshes have 18 to 54 points.", "The model leaves out anisotropy, which can hold a collinear order against a small gain.", "The Curie–Weiss temperature is much rougher than an ordering temperature, and can have the wrong sign where couplings compete.", "A coupling's neighbours are the number of such pairs that an atom of its first site has, on average.", "With the same couplings, quantum spins S would have mean-field and Curie–Weiss temperatures (S + 1)/S times as large as these classical ones.", "With a U the couplings and magnons may still be too strong. Classical spins order too low, which can hide that in the temperature.", "The values leave out spin–orbit coupling.", "The remaining notes are on the crystal's structure and ground state.", "In our tests on oxides of divalent Mn or Ni, the gap in r²SCAN with a U was mostly too narrow, by up to 1.8 eV.", "With spin–orbit coupling a gap in r²SCAN+U is usually too narrow, so it needn't be nearer the real one than the gap without.", "r²SCAN+U can choose the wrong magnetic order, or give one to a crystal that really has none."], "caution": "Some of these results are doubtful; see the notes after them.", "values": {"neel_temperature_K": null, "mean_field_temperature_K": null, "curie_weiss_temperature_K": -60, "model_keeps_the_order": false, "magnon_bandwidth_meV": null, "mean_spins_with_what_they_induce_μB": {"Mn": 5.0}, "chief_couplings": [{"pair": "Mn–Mn", "distance_Å": 3.24, "neighbours": 1, "spins": "33% opposed", "J_meV": 2.56}, {"pair": "Mn–Mn", "distance_Å": 3.3, "neighbours": 1, "spins": "67% opposed", "J_meV": 1.1}, {"pair": "Mn–Mn", "distance_Å": 3.32, "neighbours": 2, "spins": "67% opposed", "J_meV": 0.47}, {"pair": "Mn–Mn", "distance_Å": 3.77, "neighbours": 2, "spins": "opposed", "J_meV": -3.56}, {"pair": "Mn–Mn", "distance_Å": 3.87, "neighbours": 2, "spins": "67% opposed", "J_meV": -5.46}, {"pair": "Mn–Mn", "distance_Å": 5.51, "neighbours": 2, "spins": "67% opposed", "J_meV": -0.35}, {"pair": "Mn–Mn", "distance_Å": 5.94, "neighbours": 2, "spins": "parallel", "J_meV": -0.25}, {"pair": "Mn–Mn", "distance_Å": 6.21, "neighbours": 2, "spins": "33% opposed", "J_meV": -0.33}, {"pair": "Mn–Mn", "distance_Å": 6.29, "neighbours": 1, "spins": "opposed", "J_meV": -0.31}]}, "structure": {"cell": {"a": 8.892, "c": 10.504}, "sites": [["Mn", "18f", 0.0389, 0.2683, 0.2109], ["W", "3a", 0, 0, 0], ["W", "3b", 0, 0, 0.5], ["O", "18f", 0.0193, 0.1817, 0.8897], ["O", "18f", 0.0265, 0.1932, 0.3999]], "relaxed_in": "r²SCAN+U (U = 1.7 eV on Mn and 3 eV on W)", "starting_structure": "a measured one from the Crystallography Open Database"}, "ground_state": {"method": "r²SCAN+U", "program": "dft", "energy_above_hull_meV_per_atom": 14, "magnetic_order": "antiferromagnetic"}, "notes_on_the_results": {"notes": ["They are fitted to E = −Σ J e·e over pairs of unit vectors, so a positive J favours parallel spins. There are 16 couplings, out to 6.3 Å, which take in those of longer bonds. Of the couplings, 7 are too small to tell from none, and taken as none. The fit misses the energies by 0.21 meV per spin, where those energies span 17 meV per spin. With only 7 of the couplings it misses by 0.40, so the others may be standing in for something else, and the results are rough.", "All of one atom's couplings add up to: Mn +10.8 meV. In such a sum each counts as positive where it favours this order. In the model, parallel spins lie 13 meV per spin above this order, with the structure held.", "Cooled in UppASD, the model ends in a spiral or canted state, 1.3 meV per spin below this order. That gain is 19.0% of the cooled state's energy. In that state the Mn–Mn pairs at 3.87 Å that are parallel in this order have a mean cosine of −0.56, and the Mn–Mn pairs at 3.87 Å that are opposed in this order have a mean cosine of −0.46.", "In a classical Monte Carlo (UppASD) the cooled state orders at 19 K, against 52 K in mean field. Since that state isn't the collinear order that was calculated, neither of its temperatures is given as a value.", "The remaining notes are on the crystal's structure and ground state.", "The ground state's band edges weren't searched for again with spin–orbit coupling, so its gap with that may be too wide."]}, "run_times": {"this_property": ["r²SCAN+U single point, 21 runs (spin-polarised): from 15 s (40 atoms, 3×3×3 k-mesh) to 78 s (40 atoms, 18 k-points) on 16 vCPUs, summing to 15 min.", "r²SCAN+U single point, 2 runs (20 atoms, 54 k-points, spin-polarised): 33 to 46 s each on 4 vCPUs (AMD EPYC).", "UppASD, classical Heisenberg Monte Carlo temperature scan with the model's ground state (12 spins and 90 couplings per cell, supercells of some thousands of spins): 34 s on 16 vCPUs (Intel Xeon).", "Together these used 4.3 vCPU-hours."]}}